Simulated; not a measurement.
{"formula": "K2EuSiSe5", "space_group": "P2_1/c", "property": "relaxed structure and ground state", "method": {"name": "RPBE", "program": "dft", "in_general": "The crystal is relaxed with density functional theory in a plane-wave PAW code, using RPBE, a GGA functional, with spin. DFT starts from a learned potential's guess (PET-MAD or PET-OMat) where that lies near the starting structure, and from the starting structure too where the guess goes far. A few collinear magnetic orders are tried wherever a moment survives, and the relaxation keeps the starting symmetry unless such an order lowers it. All this is at 0 K, for perfectly ordered crystals, without zero-point energy, spin–orbit coupling, a Hubbard U or long-range dispersion forces."}, "notes": ["Eu's 4f electrons are in the valence. Functionals often place such levels poorly, and we haven't tested RPBE on them."], "caution": "Some of these results are doubtful; see the notes after them.", "values": {"volume_Å3_per_atom": 32.09, "density_g_per_cm3": 3.76, "formation_energy_eV_per_atom": -1.045, "band_gap_eV": 0.24, "least_direct_gap_eV": 0.24, "magnetic_order": "ferromagnetic", "net_spin_moment_μB_per_formula_unit": 7.0, "largest_atomic_spin_moment_μB": 6.85}, "structure": {"cell": {"a": 12.097, "b": 10.309, "c": 9.265, "beta": 91.21}, "sites": [["K", "4e", 0.066, 0.1851, 0.063], ["K", "4e", 0.2055, 0.5598, 0.8864], ["Eu", "4e", 0.4781, 0.2155, 0.1229], ["Si", "4e", 0.2547, 0.0335, 0.7988], ["Se", "4e", 0.081, 0.4929, 0.2008], ["Se", "4e", 0.2411, 0.6161, 0.4908], ["Se", "4e", 0.2898, 0.2419, 0.8742], ["Se", "4e", 0.4, 0.5202, 0.1526], ["Se", "4e", 0.4093, 0.5751, 0.6517]], "relaxed_in": "RPBE", "starting_structure": "a measured one from the Crystallography Open Database", "before_relaxation": {"space_group": "P2_1/c", "cell": {"a": 11.669, "b": 9.844, "c": 8.917, "beta": 91.58}, "sites": [["K", "4e", 0.0602, 0.1973, 0.0443], ["K", "4e", 0.1959, 0.5581, 0.8718], ["Eu", "4e", 0.4838, 0.2337, 0.1029], ["Si", "4e", 0.2526, 0.0218, 0.7879], ["Se", "4e", 0.0742, 0.5159, 0.1947], ["Se", "4e", 0.2427, 0.622, 0.4944], ["Se", "4e", 0.2855, 0.2404, 0.8495], ["Se", "4e", 0.3977, 0.5405, 0.139], ["Se", "4e", 0.4063, 0.5638, 0.6556]]}}, "measured": ["Measured at 171 K: a = 11.669 Å, b = 9.844 Å, c = 8.917 Å and β = 91.58° (Evenson and Dorhout, Inorganic Chemistry, 2001; COD 4319632). The relaxed volume is 12.8% larger. In the measured cell, the relaxed fractional coordinates put every atom within 0.27 Å of its measured place. One K atom's nearest K in the measured crystal lies at 3.93 Å, and in the relaxed one those two lie 4.24 Å apart. Either the calculation or the measurement may be at fault, since published coordinates are often much less sure than the cell."], "notes_on_the_results": {"notes": ["Relaxed K₂EuSiSe₅: space group P2_1/c, 36 atoms in the primitive cell, 32.09 Å³ per atom, 3.76 g/cm³", "Neighbours: K1 has 7 Se at 3.31 to 3.98 Å and 1 Si at 3.73 Å [1 more Se at 4.47 Å]. K2 has 7 Se at 3.32 to 3.74 Å. Eu has 9 Se (7 at 3.12 to 3.32 and 2 at 3.72 to 4.03 Å) [1 more Se at 4.61 Å]. Si has 4 Se at 2.29 to 2.36 Å [SiSe₄ tetrahedron, angles 98 to 116°]. Se1 has 1 Si at 2.29 Å and 5 K at 3.38 to 3.83 Å. Se2 has 1 Si at 2.36 Å, 1 Se at 2.53 Å (Si–Se–Se 105°), 4 K at 3.50 to 3.83 Å and 1 Eu at 3.72 Å. Se3 has 1 Si at 2.30 Å, 2 Eu at 3.22 and 3.32 Å and 3 K (1 at 3.31, 1 at 3.43 and 1 at 3.98 Å). Se4 has 1 Si at 2.31 Å, 3 Eu (1 at 3.23, 1 at 3.29 and 1 at 4.03 Å) and 1 K at 3.40 Å. Se5 has 1 Se at 2.53 Å, 3 Eu (1 at 3.12, 1 at 3.25 and 1 at 3.28 Å) and 1 K at 3.32 Å.", "DFT ends in this structure both from the starting structure and from a learned potential's guess.", "Formation energy: −1.045 eV per atom, from bcc K (space group Im-3m), hcp Eu (space group P6_3/mmc, ferromagnetic in RPBE; RPBE puts this form 24 meV per atom lower than bcc Eu), Si (space group Fd-3m) and trigonal Se (space group P3_121).", "Magnetism: undecided, since the lowest states are too close to rank with confidence. One has opposed spins and no net moment, and the results here are for another, which is ferromagnetic, with a net moment of 7.00 μB per formula unit (μ₀M = 0.282 T). The moments within atomic spheres, whose radii are about 0.4 of each atom's shortest bond and so grow with it, are Eu 6.85 μB.", "This is the lowest state found from 13 collinear starts. On the structure relaxed from parallel spins, rougher runs with fewer k-points give the states these energies in meV per Eu, by the share of Eu–Eu pairs that are opposed: none at 4.69 Å, none at 5.03 Å and all at 12.10 Å, 0.0; parallel, 0; none at 4.69 Å, all at 5.03 Å and none at 12.10 Å, +0.4; none at 4.69 Å, all at 5.03 Å and all at 12.10 Å, +0.4; all at 4.69 Å, all at 5.03 Å and none at 12.10 Å, +0.7. With the full k-points, and relaxed only where that promised a gain, the best other state lies within 0.1 meV per Eu of it. The list leaves out further states, from +0.5 up.", "Band gap (RPBE): 0.24 eV, direct, at a point near k = (0.32, 0.01, 0.21). Both edges belong to the majority spin. The valence bands are as high at Γ, to within 0.01 eV. Here k is in the reciprocal axes of the conventional cell."]}, "run_times": {"this_calculation": ["The learned potential PET-OMat, first guess at the structure, which DFT may not use (36 atoms): 8 s on 4 vCPUs (Intel Xeon).", "RPBE single point, 24 runs (spin-polarised): from 12 s (36 atoms, 12 k-points, light settings) to 2.2 min (36 atoms, 36 k-points) on 16 vCPUs, summing to 18 min.", "RPBE relaxation, 2 runs (36 atoms, spin-polarised): 64 s (12 k-points, 8 steps) and 3.2 min (24 k-points, 12 steps) on 16 vCPUs (Intel Xeon).", "RPBE single point with band energies, 3 runs (36 atoms, 36 k-points, spin-polarised): from 78 s (bands at 24 k-points) to 2.9 min (bands at 70 k-points) on 16 vCPUs, summing to 6.4 min.", "Together these used 7.6 vCPU-hours."]}}